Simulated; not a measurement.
{"material": "A free film of polar orthorhombic (Pca2₁) HfO2 with (100) faces, 4 layers of cations thick, at its crystal's own lattice, bare", "series": ["A free film of polar orthorhombic (Pca2₁) HfO2 with (100) faces, at its crystal's own lattice, bare. What changes is the thickness.", "A free film of HfO2 with faces that come from the fluorite cube's {100}, 4 layers of cations thick, at its crystal's own lattice, bare. What changes is the phase and its face.", "A free film of a compound in the phase polar orthorhombic (Pca2₁) with (100) faces, 4 layers of cations thick, at its crystal's own lattice, bare. What changes is the compound.", "A free film of polar orthorhombic (Pca2₁) HfO2 with (100) faces, 4 layers of cations thick, bare. What changes is the strain.", "A free film of polar orthorhombic (Pca2₁) HfO2 with (100) faces, 4 layers of cations thick, at its crystal's own lattice, with both faces ended alike. What changes is the ending."], "method": "Plane-wave PAW DFT in VASP 6.6.1, with static nuclei and a 600 eV cutoff, on a neutral periodic film of Hf8O16 with 14 Å of vacuum and a dipole correction. It was cut from the crystal's r²SCAN+rVV10 structure (indexed on a cell of 5.225, 5.015 and 5.038 Å at 90.0°, 90.0° and 90.0°), with a face of 5.015 × 5.038 Å at 90.0°. Energies are on a 2×2 k-mesh that is shifted off Γ. Levels are on a 2×2 one with Γ, which can miss a band's edge, and so are HSE06's energies, as differences from r²SCAN+rVV10's. One-shot HSE06 is HSE06's energy and levels on r²SCAN+rVV10's orbitals, without self-consistency. There is no vibrational energy, substrate or electrode. The learned potential PET-MAD, with an electrostatic term of ours, relaxed 157 arrangements of a face on 1 cut between the layers of cations, with the inside held, and then 16 whole films. It also relaxed 16 starts made from the forms that like films take at another thickness or strain, in a smaller cell or in a like compound. With steps from PET-MAD, r²SCAN+rVV10 relaxed 3 structures, and this is the lowest that keeps the phase. The others ended -0.03 and +2.48 eV from it. One that only DFT keeps may have little or no barrier against leaving its phase. No larger cell was searched, and no other phase unless this film or a like one fell into it. Every atom was free, with no symmetry. The other functionals' values are single points on that structure and on its crystal's. By our own marks, a film keeps its phase if at most a twentieth of its middle layers' bonds break, as few are new, and as vectors they lie within 0.35 Å of the crystal's on average. A bond that moves by over 1.2 Å counts as broken.", "known_errors": ["r²SCAN+rVV10's bare surface energies, as means over Wulff shapes, against 17 measured on oxides, nearly all by calorimetry on powders: 28% off on average (our mark is 25%), and 7 are too large in size; the changes between them are 79% off (mark 50%), and 37 of 49 go the right way. This missed our marks. The measurements disagree too: monoclinic ZrO2 has 3.45 J/m² by its heat of solution (Radha et al., 2009), and 1.93 by that of adsorbing water (Drazin and Castro, 2015).", "r²SCAN+rVV10's shifts of the outer atoms, against 18 from diffraction on TiO2, Al2O3, MgO and ZnO: 64% off on average (our mark is 40%), and 12 are too large in size; 16 of 18 have the right sign. This missed our marks.", "The crystals' ionisation energies in HSE06, one-shot or self-consistent, against 9 from photoemission on oxides and GaN: 7% off on average (our mark is 10%), and 3 are too large in size; the changes between them are 71% off (mark 50%), and 24 of 27 go the right way. This missed our marks.", "A search with twice the effort, from another seed, found a lower form, by over 0.02 J/m², in 0 of 40 bare films that keep their phase. The largest gain was 0.00 J/m², or 0% of their mean surface energy.", "The records give the forms so found, but a film with no such start may have missed as much.", "In PBEsol, Quantum ESPRESSO's energies for each area differ from VASP's by 1.1% on average, in 82 of our bare films.", "On average over the 348 of our bare HfO2 films that had both, one-shot HSE06 differs from self-consistent HSE06 by 0.3% in the energy for each area, +0.05 eV (+0.6%) in the ionisation energy and +0.13 eV (+2.5%) in the gap.", "Another code, our DFT code, with its own PAW files, puts the polar, antipolar and tetragonal crystals' r²SCAN+rVV10 energies over the monoclinic's within 2.1 meV per cation of VASP's, and within 3.5%."], "thickness_at_the_crystal's_density_nm": 1.04, "r²SCAN+rVV10_phase": "Of the 42 bonds that its middle has as cut, it has broken 0, and it has made 0 new. As vectors they lie 0.27 Å from the crystal's. The coordination there is 5.9. So it keeps its phase.", "energies": {"about": "The film's energy over that of its crystal, for the area of its two faces, so it's their mean.", "surface_energy_J_per_m2": {"r²SCAN+rVV10": 1.941, "r²SCAN": 1.658, "PBEsol": 1.596, "LDA": 1.88, "one-shot HSE06": 1.486, "HSE06": 1.48, "spread_as_percent_of_the_main_value": 24}, "the_compound's_usual_phase": "monoclinic (P2₁/c)", "the_film's_energy_over_that_phase's_crystal_meV_per_cation": {"r²SCAN+rVV10": 809.8, "r²SCAN": 715.3, "PBEsol": 689.2, "LDA": 789.7, "one-shot HSE06": 657.7, "HSE06": 655.9}, "its_own_crystal's_part_of_that_meV_per_cation": {"r²SCAN+rVV10": 44.8, "r²SCAN": 61.7, "PBEsol": 60.0, "LDA": 48.6, "one-shot HSE06": 71.9, "HSE06": 72.4}}, "r²SCAN+rVV10_stress": {"about": "The film's stress beyond its crystal's, as the mean of its two faces. It's positive where a face would shrink, and x is along the cell's first axis.", "surface_stress_N_per_m": {"xx": 1.24, "yy": 1.05, "xy": -5.92}}, "r²SCAN+rVV10_polarisation": {"cations'_mean_shift_against_the_anions_along_x_y_and_the_normal_A": {"in_the_crystal": [0.0, -0.287, 0.0], "in_the_film's_middle": [-0.025, -0.158, 0.0]}, "about_that_shift": "The film's is the crystal's, plus the mean change in each middle cation's offset from the centre of the 8 anions that are its nearest in the unstrained crystal.", "that_shift_in_the_middle_along_the_crystal's_as_percent_of_it": 55}, "levels_eV": {"the_top's_vacuum_over_the_bottom's": {"r²SCAN+rVV10": 0.0, "r²SCAN": 0.0, "PBEsol": 0.0, "LDA": 0.0, "HSE06": 0.0}, "about_the_edges": "Against the vacuum beside each face. The film's own edges are its last filled and first empty levels, wherever in the film they lie. The crystal's edges are those of the bulk, placed by the mean potential at the middle layers' cations, so they leave out surface states and confinement.", "the_film's_own_edges": {"r²SCAN+rVV10": {"top": {"ionisation_energy": 7.65, "electron_affinity": 3.31}, "bottom": {"ionisation_energy": 7.65, "electron_affinity": 3.31}, "gap": 4.35}, "one-shot HSE06": {"top": {"ionisation_energy": 8.43, "electron_affinity": 2.83}, "bottom": {"ionisation_energy": 8.43, "electron_affinity": 2.83}, "gap": 5.6}, "HSE06": {"top": {"ionisation_energy": 8.38, "electron_affinity": 2.9}, "bottom": {"ionisation_energy": 8.38, "electron_affinity": 2.9}, "gap": 5.48}}, "the_crystal's_edges": {"r²SCAN+rVV10": {"top": {"ionisation_energy": 7.94, "electron_affinity": 2.95}, "bottom": {"ionisation_energy": 7.94, "electron_affinity": 2.95}, "gap": 4.99}, "one-shot HSE06": {"top": {"ionisation_energy": 8.7, "electron_affinity": 2.46}, "bottom": {"ionisation_energy": 8.7, "electron_affinity": 2.46}, "gap": 6.24}, "HSE06": {"top": {"ionisation_energy": 8.69, "electron_affinity": 2.54}, "bottom": {"ionisation_energy": 8.69, "electron_affinity": 2.54}, "gap": 6.15}}}, "r²SCAN+rVV10_structure": {"about": "Coordinations are Hoppe's effective ones, with their weighted bond lengths. An anion's charge is Bader's, with its hydrogens'. A face's anions are those down to 1.2 Å under its outer layer of cations.", "space_group_within_0.05_A": "Pc", "its_cut_leaves_two_like_faces": true, "the_crystal": {"coordination": 6.8, "bond_A": 2.131, "bader_charge_e": 2.66, "anions": ["4 O on 3 cations at 2.10 Å, -1.32 e", "4 O on 4 cations at 2.17 Å, -1.34 e"]}, "layers_of_cations_from_the_top": {"coordination": [4.8, 5.9, 5.9, 4.8], "bond_A": [2.039, 2.092, 2.092, 2.039], "bader_charge_e": [2.59, 2.65, 2.65, 2.59]}, "spacings_between_them_A": [2.662, 2.667, 2.662], "their_changes_from_the_crystal's_percent": [1.9, 2.1, 1.9], "each_face's_anions_and_any_foreign_ones_inside": {"top": ["2 O on 2 cations at 2.01 Å, -1.27 e", "1 O on 3 cations at 2.08 Å, -1.31 e", "1 O on 4 cations at 2.23 Å, -1.33 e"], "bottom": ["2 O on 2 cations at 2.01 Å, -1.27 e", "1 O on 3 cations at 2.08 Å, -1.31 e", "1 O on 4 cations at 2.23 Å, -1.33 e"]}, "cell_A": [[5.015, 0.0, 0.0], [0.0, 5.038, 0.0], [0.0, 0.0, 24.0]], "fractional_positions": {"O": "0.4950 0.9975 0.7080; 0.0054 0.5294 0.7022; 0.9617 0.0675 0.6326; 0.4861 0.4995 0.6254; 0.4806 0.0023 0.5990; 0.9586 0.5792 0.5893; 0.0477 0.0907 0.5222; 0.5215 0.5034 0.5112; 0.5214 0.0033 0.4887; 0.0478 0.5907 0.4778; 0.9584 0.0789 0.4107; 0.4806 0.5020 0.4010; 0.4859 0.9991 0.3746; 0.9617 0.5671 0.3674; 0.0051 0.0288 0.2978; 0.4947 0.4969 0.2920", "Hf": "0.2565 0.2533 0.6701; 0.7445 0.7636 0.6629; 0.7390 0.2598 0.5621; 0.2575 0.7618 0.5490; 0.2573 0.2616 0.4510; 0.7389 0.7595 0.4379; 0.7444 0.2632 0.3371; 0.2564 0.7530 0.3299"}}, "run_times": ["a crystal's r²SCAN+rVV10 relaxation in VASP, with steps from PET-MAD, 6 runs (12 atoms): 264 to 519 s each on 8 vCPUs (AMD EPYC).", "a search of the faces with the learned potential PET-MAD, 2 runs (24 atoms): 119 to 164 s each on 16 vCPUs (AMD EPYC).", "a film's r²SCAN+rVV10 relaxation in VASP, with steps from PET-MAD, 4 runs (24 atoms): 209 to 357 s each on 16 vCPUs (AMD EPYC, Intel Xeon).", "relaxations with the learned potential PET-MAD, 2 runs (24 atoms): 41 to 42 s each on 8 vCPUs (AMD EPYC, Intel Xeon).", "a film's single points in VASP, in r²SCAN+rVV10, r²SCAN, PBEsol and the LDA, with Bader's charges by critic2 (24 atoms): 359 s on 16 vCPUs (AMD EPYC).", "a film's one-shot HSE06 single point in VASP, after one in r²SCAN+rVV10 (24 atoms): 165 s on 16 vCPUs (AMD EPYC).", "a film's HSE06 single point in VASP, after one in r²SCAN+rVV10 (24 atoms): 898 s on 16 vCPUs (Intel Xeon).", "a crystal's single points in VASP, in r²SCAN+rVV10, r²SCAN, PBEsol and the LDA, with Bader's charges by critic2, 2 runs (12 atoms): 174 to 257 s each on 8 vCPUs (AMD EPYC).", "a crystal's one-shot HSE06 single point in VASP, after one in r²SCAN+rVV10, 3 runs (12 atoms): 95 to 135 s each on 8 vCPUs (AMD EPYC).", "a crystal's HSE06 single point in VASP, after one in r²SCAN+rVV10 (12 atoms): 544 s on 16 vCPUs (AMD EPYC).", "a crystal's HSE06 single point in VASP, after one in r²SCAN+rVV10, 2 runs (12 atoms): 583 to 599 s each on 32 vCPUs (AMD EPYC).", "a crystal's r²SCAN+rVV10 relaxation in VASP, with steps from PET-MAD, 3 runs (12 to 24 atoms): 415 to 482 s each on 16 vCPUs (AMD EPYC).", "a crystal's single points in VASP, in r²SCAN+rVV10, r²SCAN, PBEsol and the LDA, with Bader's charges by critic2 (12 atoms): 176 s on 16 vCPUs (AMD EPYC)."]}